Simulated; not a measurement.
{"formula": "Sr3Zn7Ga4", "space_group": "C2/m", "property": "optical response and colour of a metal", "method": {"name": "r²SCAN", "program": "dft", "known_error": "In our tests on 21 metals, its reflectance near 633 nm missed the measured one by 4 percentage points in the median, but by 19 to 28 in copper, TiN and AuAl₂, and in an earlier test by 38 in VN."}, "notes": ["The spectrum is that of independent particles, without local fields or spin–orbit coupling. The free electrons' damping isn't calculated, but taken as 0.1 eV. The transitions between bands are smeared by 0.1 eV, and their lifetimes, which would smooth peaks and dips, are left out.", "A reflectance is a flat surface's at normal incidence, and the colour is that of its mirror reflection in daylight. They and ε are means over polarisations. The film is free-standing and has that mean ε, and the sunlight is AM1.5G. The sphere is far smaller than the wavelength, and a value for a range is a mean over photon energy.", "The lowest plasmon is taken as the first energy at which ε₁ rises through zero with an ε₂ under 2, or under 5 if that zero is sharp. The strongest peak of energy loss can lie far higher. Over 8 eV ε₁ often grazes zero, so the plasmon can be many eV wide, and another zero could have counted. Its energy hasn't been tested against measurement."], "structure": {"cell": {"a": 16.28, "b": 4.389, "c": 9.842, "beta": 126.91}, "sites": [["Sr", "2a", 0, 0, 0], ["Sr", "4i", 0.3007, 0, 0.3009], ["Zn", "2c", 0, 0, 0.5], ["Zn", "4i", 0.1355, 0, 0.8601], ["Zn", "4i", 0.3368, 0, 0.6906], ["Zn", "4i", 0.4984, 0, 0.296], ["Ga", "4i", 0.1313, 0, 0.4127], ["Ga", "4i", 0.3362, 0, 0.9773]], "relaxed_in": "r²SCAN", "starting_structure": "a calculated one from the Alexandria database"}, "values": {"unscreened_plasma_energy_of_free_electrons_eV": 4.19, "least_unscreened_plasma_energy_over_polarisations_eV": 3.83, "polarisation_of_plasmon_and_onset": "in the direction in which the crystal conducts best", "lowest_plasmon_eV": 11.94, "interband_onset_eV": null, "reflectance_percent": {"450 nm": 60, "550 nm": 64, "633 nm": 66, "650 nm": 66}, "permittivity_at_633_nm": {"ε1": -11, "ε2": 24}, "interband_ε2": {"0.5 eV": 53, "0.75 eV": 53, "1 eV": 48, "1.25 eV": 43, "1.5 eV": 34, "2 eV": 22, "3 eV": 12, "5 eV": 4.6}, "plasmonic_quality_−ε1/ε2_at_633_nm": 0.45, "colour_CIELAB": {"L*": 84, "a*": -1, "b*": 3, "C*": 3}, "sunlight_absorbed_by_an_opaque_piece_percent": 34, "daylight_through_a_10_nm_film_percent": 20, "width_of_hyperbolic_range_eV": 0.0, "absorption_of_a_small_sphere_in_water_um2_per_um3": {"400 to 700 nm": 15, "700 to 1350 nm": 3.7}, "mean_interband_ε2_from_800_to_2500_nm": 46}, "ground_state": {"method": "r²SCAN", "program": "dft", "energy_above_hull_meV_per_atom": 88, "magnetic_order": "none"}, "notes_on_the_results": {"notes": ["The free electrons' plasma energy is 4.19 eV (4.8 along b, 3.9 at 21° from c and 3.8 at 58° from a). The plasmon is given for light polarised in the direction in which the crystal conducts best. With the transitions between bands, the lowest plasmon lies at 11.94 eV, where that polarisation's ε₁ rises through zero and ε₂, with the free electrons' part, is 0.52.", "For light polarised in the direction in which the crystal conducts best, the ε₂ of the transitions between bands is already over 1 at 0.3 eV, the lowest energy that is looked at, so no onset is given. A clear window, in which it stays under 1 just above the plasmon, is looked for only where the plasmon lies under 5 eV.", "At 633 nm, depending on the polarisation, the reflectance runs from 65 to 68%, a contrast of 4 points by the unrounded values.", "The absorption of a small sphere of it in water has no strong, clear peak between 0.5 and 5 eV, but rises to 114 μm² per μm³ by 5 eV. The sphere's plasmon needs ε₁ near −3.5 and a small ε₂.", "From 0.55 eV to 1.17 eV, ε₁ is negative for one polarisation and positive for another. But to count as hyperbolic it has to be larger in size than ε₂ in both, and no such range is 0.05 eV wide. Within that stretch it comes nearest at 0.68 eV, where ε is −20 + 51i along b and 10 + 59i nearly perpendicular to the bc plane."]}, "run_times": {"this_property": ["r²SCAN single point with independent-particle optics (14 atoms, 240 k-points, 120-point k-mesh for the optics, 181 bands, k·p interpolation between the k-points): 70 s on 16 vCPUs (AMD EPYC)."]}}